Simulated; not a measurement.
{"formula": "MgZrCu", "space_group": "I4mm", "property": "orbital make-up of the electronic states", "method": {"name": "r²SCAN, with Löwdin's projections of the states", "program": "our DFT code", "known_error": "In our tests on 61 crystals, our DFT code and VASP agreed within 0.05 eV on a centre and 1 point on a share nine times in ten, but another choice of orbitals often changes a share by 10 to 60% of itself, and typically moves a centre by 0.1 eV, or by 0.3 for an early metal's d and 0.7 for a metal's p."}, "notes": ["Our DFT code projects the states on free atoms' orbitals, made orthogonal by Löwdin's method, and our own script averages over energy, so counts and shares are approximate.", "A shell's centre is the mean energy of the middle 80% of its filled states, over all its element's atoms, and its marks are the means around their 10% and 90% points. Its count includes its share of the bonds, so a formally empty shell has one too.", "Energies are from the Fermi level, and states are counted down to −12 eV, or −17 for Zr 4d. A shell may have gaps between its marks, so its centre is a mean and needn't be a level. Weight in a distant band can pull a mark far out, and the centre too.", "Densities of states are of both spins, and are converged to about 5%, except beside narrow peaks and in dips. Those at the Fermi level are averaged over about 0.1 eV, so beside a steep edge they take in its tail.", "The rest of the states lies in shells that aren't named, such as most elements' outer s, or in no orbital, as between the atoms. Most metals' empty p shells aren't projected on, so their neighbours' counts and shares take in part of that weight.", "The remaining notes are on the crystal's structure and ground state.", "r²SCAN can give a metal moments that are too large, or that the real one lacks, and can choose the wrong order."], "caution": "The crystal's structure or ground state is in some doubt; see the notes after the results.", "values": {"filled_shells": {"Zr 4d": {"electrons_per_atom": 3.4, "centre_eV": -1.54, "lower_mark_eV": -3.8, "upper_mark_eV": -0.2}, "Cu 3d": {"electrons_per_atom": 9.7, "centre_eV": -3.21, "lower_mark_eV": -3.7, "upper_mark_eV": -2.4}}, "states_at_the_fermi_level_per_eV_per_atom": 0.71, "mean_states_per_eV_per_atom_in_ranges_from_the_fermi_level": {"−1.5 to 0 eV": 0.7, "−0.3 to 0 eV": 0.91, "0 to 0.3 eV": 0.63, "0 to 1.5 eV": 0.51}, "shares_at_the_fermi_level_percent": {"Zr 4d": 64, "Cu 3d": 7, "the rest": 30}, "states_at_the_fermi_level_per_eV_per_atom_of_its_element": {"Zr 4d": 1.37, "Cu 3d": 0.14}}, "structure": {"cell": {"a": 3.085, "c": 11.68}, "sites": [["Mg", "2a", 0, 0, 0], ["Zr", "2a", 0, 0, 0.2909], ["Cu", "2a", 0, 0, 0.6416]], "relaxed_in": "r²SCAN", "starting_structure": "a calculated one from the Alexandria database"}, "ground_state": {"method": "r²SCAN", "program": "our DFT code", "energy_above_hull_meV_per_atom": 97, "magnetic_order": "ferromagnetic", "kind_of_order_is_decided_in_this_method": false}, "notes_on_the_results": {"notes": ["Within 1.5 eV of the Fermi level the density of states, per eV and atom and averaged over about 0.1 eV, is highest (0.98) at −0.25 eV. It stays above half of that from −1.23 to +0.47 eV. Within 1.5 eV of the Fermi level it is lowest (0.35) at +1.30 eV.", "The remaining notes are on the crystal's structure and ground state.", "The magnetic order is undecided, since the lowest states are too close to rank with confidence."]}, "run_times": {"this_property": ["Our DFT code, r²SCAN single point with density of states (3 atoms, 12×12×12 k-mesh, 22×22×22 k-mesh for the density of states, spin-polarised): 40 s on 16 vCPUs (AMD EPYC)."]}}